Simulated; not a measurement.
{"formula": "AgCuCdSiTe4", "space_group": "I-4", "property": "relaxed structure and formation energy", "method": {"name": "r²SCAN+rVV10", "program": "dft", "known_error": "On compounds with a large volume per atom in our tests, it missed measured formation enthalpies by 0.06 eV per atom and volumes by 1.7% on average. Its competing phases and elements may have used one too. Put on one zero, their energies agreed within 0.13 meV per atom in nine of ten, but about one magnetic run in fifty ended in another state."}, "notes": ["A learned potential took the relaxation's first steps, and DFT finished it. No distortion of lower symmetry was looked for, except any that an order of spins or orbitals brings, so the crystal may be unstable against one.", "The values with spin–orbit coupling rest on a further run, with no atom moved. All the others leave it out.", "The hull is built from a list of measured and predicted phases of these elements, in the same method. Most of those were relaxed by a learned potential and then loosely by DFT, which in a few left the potential's cell as it was.", "In our tests the cohesive energies of 22 transition metals missed by 0.4 eV per atom on average, and a compound carries its elements' errors in proportion.", "Our list of phases has no other structure of this formula, so none was compared.", "r²SCAN+rVV10 puts Cu's and Ag's filled d levels too high, so such a compound's gap is typically 0.6 to 1.1 eV too narrow, and can close.", "With spin–orbit coupling a gap in r²SCAN+rVV10 is usually too narrow, so it needn't be nearer the real one than the gap without."], "caution": "Some of these results are doubtful; see the notes after them.", "values": {"formation_energy_eV_per_atom": -0.192, "energy_above_hull_meV_per_atom": 12, "cohesive_energy_eV_per_atom": 3.13, "band_gap_eV": 0.65, "gap_is_direct": true, "least_direct_gap_eV": 0.65, "density_g_per_cm3": 5.85, "volume_Å3_per_atom": 29.17, "magnetic_order": "none", "formation_energy_with_spin_orbit_eV_per_atom": -0.184, "band_gap_with_spin_orbit_eV": 0.47, "least_direct_gap_with_spin_orbit_eV": 0.47, "dimensions_of_bonding": 3, "is_polar": false, "nearest_neighbours_Å": {"Si–Te": 2.54, "Cu–Te": 2.55, "Ag–Te": 2.75, "Cd–Te": 2.85}, "neighbours": {"Ag": "4 Te at 2.75 Å [AgTe₄ tetrahedron, angles 106 to 116°]", "Cu": "4 Te at 2.55 Å [CuTe₄ tetrahedron]", "Cd": "4 Te at 2.85 Å [CdTe₄ tetrahedron, angles 107 to 114°]", "Si": "4 Te at 2.54 Å [SiTe₄ tetrahedron, angles 105 to 112°]", "Te": "1 Si at 2.54 Å, 1 Cu at 2.55 Å, 1 Ag at 2.75 Å and 1 Cd at 2.85 Å"}, "lowest_mixture_of_other_formulas": [{"formula": "Cu3SiTe4", "space_group": "I-42m", "share_of_atoms": 0.333, "formation_energy_eV_per_atom": -0.115, "structure_is_from": "Alexandria"}, {"formula": "CdTe", "space_group": "F-43m", "share_of_atoms": 0.25, "formation_energy_eV_per_atom": -0.517, "structure_is_from": "the Materials Project"}, {"formula": "Ag8SiTe6", "space_group": "Pmn2_1", "share_of_atoms": 0.234, "formation_energy_eV_per_atom": -0.085, "structure_is_from": "Alexandria"}, {"formula": "Si2Te3", "space_group": "P1", "share_of_atoms": 0.104, "formation_energy_eV_per_atom": -0.097, "structure_is_from": "our own calculations"}, {"formula": "SiTe2", "space_group": "P2_1/c", "share_of_atoms": 0.078, "formation_energy_eV_per_atom": -0.082, "structure_is_by_analogy": true}], "energy_above_that_mixture_meV_per_atom": 12}, "structure": {"cell": {"a": 6.231, "c": 12.021}, "sites": [["Ag", "2a", 0, 0, 0], ["Cu", "2b", 0, 0, 0.5], ["Cd", "2c", 0, 0.5, 0.25], ["Si", "2d", 0, 0.5, 0.75], ["Te", "8g", 0.2151, 0.2581, 0.6214]], "relaxed_in": "r²SCAN+rVV10", "before_relaxation": {"source": "a calculated one from the Open Quantum Materials Database", "space_group": "I-4", "cell": {"a": 6.291, "c": 12.166}, "sites": [["Ag", "2a", 0, 0, 0], ["Cu", "2b", 0, 0, 0.5], ["Cd", "2c", 0, 0.5, 0.25], ["Si", "2d", 0, 0.5, 0.75], ["Te", "8g", 0.2149, 0.2586, 0.6211]]}}, "notes_on_the_results": {"notes": ["With a gap as narrow as this crystal's, r²SCAN+rVV10 can put the wrong valley lowest, as it does in Ge.", "Through its 4 Te, Ag shares corners with 4 Cu, 4 Cd and 4 Si. Through its 4 Te, Cu shares corners with 4 Ag, 4 Cd and 4 Si. Through its 4 Te, Cd shares corners with 4 Ag, 4 Cu and 4 Si. Through its 4 Te, Si shares corners with 4 Ag, 4 Cu and 4 Cd.", "The formation energy is relative to fcc Ag, fcc Cu, hcp Cd, diamond Si and trigonal Te.", "No moments survive from a start with parallel spins.", "The band gap is direct, at Γ."]}, "run_times": {"relaxation_and_ground_state": ["The learned potential PET-MAD, first guess at the structure, which DFT may not use (8 atoms): 12 s on 4 vCPUs (Intel Xeon).", "r²SCAN+rVV10 single point, 4 runs (8 atoms): from 10 s (36 k-points, spin-polarised) to 20 s (6×6×6 k-mesh) on 4 vCPUs, summing to 56 s.", "r²SCAN+rVV10 relaxation (8 atoms, 75 k-points, 5 steps): 6 s on 16 vCPUs (AMD EPYC).", "r²SCAN+rVV10 single point with band energies (8 atoms, 5×5×5 k-mesh, bands at 87 k-points): 45 s on 4 vCPUs (Intel Xeon 6975P-C).", "r²SCAN+rVV10 single point with band energies (8 atoms, 5×5×5 k-mesh, bands at 3 k-points): 4 s on 16 vCPUs (AMD EPYC).", "r²SCAN+rVV10+SOC single point with band energies (8 atoms, 4×4×4 k-mesh, bands at 8 k-points): 24 s on 4 vCPUs (AMD EPYC 9R45).", "r²SCAN+rVV10+SOC single point with band energies (8 atoms, 4×4×4 k-mesh, with a search for the band edges over many further k-points): 4 s on one H100 GPU.", "Together these used 12 vCPU-minutes and 4 s of an H100."]}}